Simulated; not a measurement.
{"formula": "W7MoSe16", "space_group": "P-6m2", "property": "infrared spectrum", "method": {"name": "r²SCAN+rVV10, from the harmonic vibrations at Γ and the Born charges, with the response to a field in r²SCAN", "program": "dft", "known_error": "In our tests of r²SCAN on 200 measured infrared and Raman lines of 41 crystals, half of the frequencies were within 1.6% and nine in ten within 7%, soft ones worst, but no intensity was compared with a measurement."}, "notes": ["By symmetry, the optical modes are 8A1′ + 10E″, seen in Raman spectra alone; 9A2″, seen in infrared spectra alone; 13E′, seen in both Raman and infrared spectra; and 2A1″ + 4A2′, seen in neither.", "Only a few kinds of bond are examined in naming a mode's motion, so it may also stretch others.", "The lines are at their harmonic, transverse frequencies. Stability away from Γ wasn't calculated. Intensities are areas, averaged over directions and for a mole of the formula as it's written. A relative one has the largest as 100, and is null where symmetry forbids the line. Brackets give the direction of the field that is absorbed. Only the main shares of the kinetic energy are given.", "The values leave out spin–orbit coupling."], "caution": "Some of these results are doubtful; see the notes after them.", "structure": {"cell": {"a": 6.602, "c": 13.143}, "sites": [["W", "1a", 0, 0, 0], ["W", "3j", 0.5, 0.5, 0], ["W", "3k", 0.8327, 0.1673, 0.5], ["Mo", "1d", "1/3", "2/3", 0.5], ["Se", "2g", 0, 0, 0.3737], ["Se", "2h", "1/3", "2/3", 0.1267], ["Se", "6n", 0.5001, 0.4999, 0.3734], ["Se", "6n", 0.8333, 0.1667, 0.1267]], "relaxed_in": "r²SCAN+rVV10", "starting_structure": "an ordered model of a disordered alloy, made by putting other elements into a structure from the Materials Project or the Crystallography Open Database and relaxing it with the learned potential PET-OMat"}, "values": {"infrared_active_lines": 22, "strongest_line_cm-1": 248, "its_intensity_km_per_mol": 107, "total_intensity_km_per_mol": 323, "highest_polar_longitudinal_frequency_cm-1": 334, "lines": [{"frequency_cm-1": 22, "symmetry": "E′ (⊥ c)", "relative_intensity": 0, "raman_active": true, "kinetic_energy": "W 49%, Se 48%"}, {"frequency_cm-1": 38, "symmetry": "A2″ (∥ c)", "relative_intensity": 0, "raman_active": false, "kinetic_energy": "W 49%, Se 47%"}, {"frequency_cm-1": 98, "symmetry": "A2′", "relative_intensity": null, "raman_active": false, "kinetic_energy": "W 52%, Se 48%"}, {"frequency_cm-1": 99, "symmetry": "E′ (⊥ c)", "relative_intensity": 0, "raman_active": true, "kinetic_energy": "W 50%, Se 49%"}, {"frequency_cm-1": 101, "symmetry": "A2′", "relative_intensity": null, "raman_active": false, "kinetic_energy": "W 52%, Se 48%"}, {"frequency_cm-1": 103, "symmetry": "E′ (⊥ c)", "relative_intensity": 0, "raman_active": true, "kinetic_energy": "Se 51%, W 43%"}, {"frequency_cm-1": 121, "symmetry": "E″", "relative_intensity": null, "raman_active": true, "kinetic_energy": "W 57%, Se 43%"}, {"frequency_cm-1": 124, "symmetry": "A2″ (∥ c)", "relative_intensity": 0, "raman_active": false, "kinetic_energy": "W 55%, Se 43%"}, {"frequency_cm-1": 127, "symmetry": "E″", "relative_intensity": null, "raman_active": true, "kinetic_energy": "W 59%, Se 41%"}, {"frequency_cm-1": 129, "symmetry": "A1′", "relative_intensity": null, "raman_active": true, "kinetic_energy": "W 70%, Se 30%"}, {"frequency_cm-1": 130, "symmetry": "E′ (⊥ c)", "relative_intensity": 0, "raman_active": true, "kinetic_energy": "W 70%, Se 30%"}, {"frequency_cm-1": 132, "symmetry": "A1′", "relative_intensity": null, "raman_active": true, "kinetic_energy": "W 71%, Se 29%"}, {"frequency_cm-1": 140, "symmetry": "A2″ (∥ c)", "relative_intensity": 0, "raman_active": false, "kinetic_energy": "Se 62%, Mo 25%"}, {"frequency_cm-1": 144, "symmetry": "E′ (⊥ c)", "relative_intensity": 2, "raman_active": true, "kinetic_energy": "Se 45%, W 34%, Mo 21%"}, {"frequency_cm-1": 173, "symmetry": "E″", "relative_intensity": null, "raman_active": true, "kinetic_energy": "Se 100%"}, {"frequency_cm-1": 175, "symmetry": "E″", "relative_intensity": null, "raman_active": true, "kinetic_energy": "Se 100%"}, {"frequency_cm-1": 191, "symmetry": "E″", "relative_intensity": null, "raman_active": true, "kinetic_energy": "Se 100%"}, {"frequency_cm-1": 192, "symmetry": "A1″", "relative_intensity": null, "raman_active": false, "kinetic_energy": "Se 100%"}, {"frequency_cm-1": 194, "symmetry": "E″", "relative_intensity": null, "raman_active": true, "kinetic_energy": "Se 100%"}, {"frequency_cm-1": 194, "symmetry": "A1″", "relative_intensity": null, "raman_active": false, "kinetic_energy": "Se 100%"}, {"frequency_cm-1": 210, "symmetry": "E″", "relative_intensity": null, "raman_active": true, "kinetic_energy": "Se 99%"}, {"frequency_cm-1": 211, "symmetry": "A2″ (∥ c)", "relative_intensity": 0, "raman_active": false, "kinetic_energy": "Se 99%", "motion": "stretches W–Se"}, {"frequency_cm-1": 216, "symmetry": "E″", "relative_intensity": null, "raman_active": true, "kinetic_energy": "Se 99%", "motion": "stretches W–Se"}, {"frequency_cm-1": 217, "symmetry": "A2″ (∥ c)", "relative_intensity": 0, "raman_active": false, "kinetic_energy": "Se 99%", "motion": "stretches W–Se"}, {"frequency_cm-1": 227, "symmetry": "A1′", "relative_intensity": null, "raman_active": true, "kinetic_energy": "Se 99%"}, {"frequency_cm-1": 231, "symmetry": "E′ (⊥ c)", "relative_intensity": 0, "raman_active": true, "kinetic_energy": "Se 99%"}, {"frequency_cm-1": 232, "symmetry": "A1′", "relative_intensity": null, "raman_active": true, "kinetic_energy": "Se 99%"}, {"frequency_cm-1": 232, "symmetry": "E′ (⊥ c)", "relative_intensity": 0, "raman_active": true, "kinetic_energy": "Se 98%"}, {"frequency_cm-1": 240, "symmetry": "A2′", "relative_intensity": null, "raman_active": false, "kinetic_energy": "Se 52%, W 48%", "motion": "stretches W–Se"}, {"frequency_cm-1": 241, "symmetry": "E′ (⊥ c)", "relative_intensity": 0, "raman_active": true, "kinetic_energy": "Se 52%, W 48%", "motion": "stretches W–Se"}, {"frequency_cm-1": 241, "symmetry": "A2′", "relative_intensity": null, "raman_active": false, "kinetic_energy": "Se 52%, W 48%", "motion": "stretches W–Se"}, {"frequency_cm-1": 244, "symmetry": "E′ (⊥ c)", "relative_intensity": 39, "raman_active": true, "kinetic_energy": "Se 53%, W 46%", "motion": "stretches W–Se"}, {"frequency_cm-1": 248, "symmetry": "E′ (⊥ c)", "relative_intensity": 100, "raman_active": true, "kinetic_energy": "Se 54%, W 46%", "motion": "stretches W–Se"}, {"frequency_cm-1": 250, "symmetry": "A1′", "relative_intensity": null, "raman_active": true, "kinetic_energy": "Se 100%", "motion": "stretches W–Se"}, {"frequency_cm-1": 254, "symmetry": "A1′", "relative_intensity": null, "raman_active": true, "kinetic_energy": "Se 100%", "motion": "stretches W–Se"}, {"frequency_cm-1": 257, "symmetry": "E″", "relative_intensity": null, "raman_active": true, "kinetic_energy": "Se 59%, W 41%", "motion": "stretches W–Se"}, {"frequency_cm-1": 258, "symmetry": "E′ (⊥ c)", "relative_intensity": 44, "raman_active": true, "kinetic_energy": "Se 62%, W 34%", "motion": "stretches W–Se"}, {"frequency_cm-1": 259, "symmetry": "A2″ (∥ c)", "relative_intensity": 0, "raman_active": false, "kinetic_energy": "Se 59%, W 41%", "motion": "stretches W–Se"}, {"frequency_cm-1": 259, "symmetry": "E″", "relative_intensity": null, "raman_active": true, "kinetic_energy": "Se 59%, W 41%", "motion": "stretches W–Se"}, {"frequency_cm-1": 265, "symmetry": "A1′", "relative_intensity": null, "raman_active": true, "kinetic_energy": "Se 71%, W 29%", "motion": "stretches W–Se"}, {"frequency_cm-1": 266, "symmetry": "E′ (⊥ c)", "relative_intensity": 0, "raman_active": true, "kinetic_energy": "Se 71%, W 29%", "motion": "stretches W–Se"}, {"frequency_cm-1": 266, "symmetry": "A1′", "relative_intensity": null, "raman_active": true, "kinetic_energy": "Se 71%, W 29%", "motion": "stretches W–Se"}, {"frequency_cm-1": 280, "symmetry": "A2″ (∥ c)", "relative_intensity": 1, "raman_active": false, "kinetic_energy": "Se 49%, W 34%, Mo 18%", "motion": "stretches W–Se"}, {"frequency_cm-1": 292, "symmetry": "E′ (⊥ c)", "relative_intensity": 80, "raman_active": true, "kinetic_energy": "Mo 60%, Se 39%", "motion": "stretches Mo–Se"}, {"frequency_cm-1": 309, "symmetry": "A2″ (∥ c)", "relative_intensity": 16, "raman_active": false, "kinetic_energy": "Se 54%, W 46%", "motion": "stretches W–Se"}, {"frequency_cm-1": 333, "symmetry": "A2″ (∥ c)", "relative_intensity": 19, "raman_active": false, "kinetic_energy": "Mo 48%, Se 40%", "motion": "stretches Mo–Se"}]}, "ground_state": {"method": "r²SCAN+rVV10", "program": "dft", "energy_above_hull_meV_per_atom": 0, "magnetic_order": "none"}, "notes_on_the_results": {"notes": ["The second strongest line, at 292 cm⁻¹, is 80% as strong as the strongest, so a small error could make them change places.", "The Born charges, as means over directions and each element's atoms, are −0.87 for W, −1.59 for Mo and 0.48 for Se. A line's dipole needn't follow from the mean Born charges, since their principal values run from −1.10 to −0.51 for W and from −1.92 to −0.92 for Mo.", "The remaining notes are on the crystal's structure and ground state.", "At its size, the gap in r²SCAN+rVV10 is typically 20 to 40% too narrow, by our tests, and can be under half the real one."]}, "run_times": {"this_property": ["r²SCAN+rVV10 finite-difference Γ-point phonons with their ground state (24 atoms, 75 k-points): 9.5 min on 16 vCPUs (AMD EPYC).", "r²SCAN DFPT permittivity and Born charges with their ground state (24 atoms, 75 k-points, further k-points of its own for the field's response): 4.0 min on 4 vCPUs (AMD EPYC 9R45).", "Together these used 2.8 vCPU-hours."]}}